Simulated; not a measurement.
{"formula": "La2Y3Se4", "space_group": "Immm", "property": "Bader charges", "method": {"name": "r²SCAN+rVV10, with Bader's analysis of the density", "program": "our DFT code", "known_error": "In our tests on over 100 crystals, our DFT code's and VASP's mean charges of an element differed by 0.01 e in the median, and by about 0.3 e at most, in perchlorates, where our DFT code's match a calculation with all the electrons."}, "notes": ["Sites are numbered by element in the order of the structure's list, and are given only where an element's atoms differ by 0.05 e or more.", "A Bader charge is not an oxidation state: in a salt it's usually smaller, and in an alloy it also counts how the atoms share the space.", "Our own script averages the atoms' charges, and gives any maximum of the density on a bond between two like atoms of a non-metal or metalloid to those atoms.", "Electrons between the atoms, as in an electride, count as an atom's unless the density has a maximum there."], "caution": "The crystal's structure or ground state is in some doubt; see the notes after the results.", "structure": {"cell": {"a": 4.015, "b": 5.937, "c": 20.46}, "sites": [["La", "4i", 0, 0, 0.41], ["Y", "2a", 0, 0, 0], ["Y", "4i", 0, 0, 0.198], ["Se", "4j", 0.5, 0, 0.1005], ["Se", "4j", 0.5, 0, 0.298]], "relaxed_in": "r²SCAN+rVV10", "starting_structure": "a calculated one from the Alexandria database"}, "values": {"mean_charges_e": {"La": 1.1, "Y": 1.43, "Se": -1.63}, "charges_of_unlike_sites_e": {"Y1": 0.82, "Y2": 1.74, "Se1": -1.69, "Se2": -1.56}, "mean_basin_volumes_Å3": {"La": 28.5, "Y": 20.0, "Se": 31.7}}, "ground_state": {"method": "r²SCAN+rVV10", "program": "our DFT code", "energy_above_hull_meV_per_atom": 96, "magnetic_order": "ferromagnetic", "kind_of_order_is_decided_in_this_method": false}, "notes_on_the_results": {"notes": ["The remaining notes are on the crystal's structure and ground state.", "The magnetic order is undecided, since the lowest states are too close to rank with confidence. DFT often gives a metal weak moments that the real one lacks, so this one's may not be real."]}, "run_times": {"this_property": ["Our DFT code, r²SCAN+rVV10 single point with Bader charges (9 atoms, 392 k-points, spin-polarised): 40 s on 16 vCPUs (AMD EPYC)."]}}